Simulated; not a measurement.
{"material": "amorphous SiO₂/largely crystalline HfO₂ with an oxide layer of 75% Zr and 25% Nd", "family": "dipole layers between amorphous silica and largely crystalline hafnia", "design": {"dopant": "Zr", "codopant": "Nd", "share": 25}, "added_cations_1e14_per_cm2": {"Nd": 1.81, "Zr": 5.44}, "method": "Learned potentials made this structure. NEP89 quenched the two films, and PET-MAD relaxed them, and then, with every mass set to 25 u, melted the middle of the stack at 5000 K, held it at 3200 K for 4.5 ps, cooled it to 1400 K in 9 ps and then to 100 K, and relaxed it. r²SCAN in our DFT code at 500 eV (PAW, Γ point, dipole correction) then relaxed it for up to 12 steps, towards 0.12 eV/Å. Atoms tagged 0 stayed where the potentials put them, and those tagged 2 moved as one body. The undoped stacks' and crystalline oxides' values were calculated beforehand in our DFT code, with the same PAW files. A threshold shift is the vacuum step of a blank, which is the same stack with a layer of HfO₂, less this stack's. The learned potential is poor for open 4f shells, so it melted La in place of Nd, and only the DFT relaxation tells the two apart. There Nd is trivalent, with its 4f electrons held in the core, so their levels are left out of the gap.", "check_against_measurements": "This method missed its check: for six elements, differences between mean shifts were 0.32 V off, where 0.25 was allowed and predicting no change gives 0.44. That supports a large change's direction, and not its size. The other quantities are unchecked. No measured shift was compared for Nd. No measured shift was compared for Zr.", "limits": "There is no silicon channel, gate metal or fixed charge, and the layer was put at the interface by hand. The potentials have no explicit long-range electrostatics. PET-MAD's energies favour large dipoles more than r²SCAN's do, so it probably exaggerates differences between layers. The slab's free faces can set its gap. The melt's height is fixed by an assumed volume for each oxide, which the added thickness mostly repeats.", "note": "This is one small glass. Its step scatters from glass to glass by 0.6 to 1.2 V, depending on the layer, so only the mean of many is a prediction. A state's shares are as our DFT code divides it among the atoms, and another division would give other shares.", "caution": "Some of these results are doubtful; see the notes after them.", "zero_of_the_shifts": "The blank only adds HfO₂ to HfO₂, which should shift nothing, yet its vacuum step lies 0.26 ± 0.05 V from that of the stack with no layer, for an unknown cause. So the zero of these shifts is unsure by about that much, and those from the blank were mostly more negative than the measured ones. This layer's mean shift is negative from the blank and positive from the stack with no layer, so the calculation doesn't show which way it moves a threshold.", "threshold_shift_of_all_cells_V": {"mean": -0.208, "standard_error": 0.073, "cells": 128, "mean_from_the_stack_with_no_layer": 0.056}, "r2SCAN": {"vacuum_step_hafnia_less_silica_eV": -2.789, "slab_gap_eV": 1.225, "highest_filled_state_shares": {"O": 0.93, "Si": 0.07, "Hf": 0.0, "Zr": 0.0, "Nd": 0.0}, "lowest_empty_state_shares": {"O": 0.4, "Si": 0.0, "Hf": 0.59, "Zr": 0.01, "Nd": 0.0}, "threshold_shift_V": 1.099, "largest_force_left_eV_per_angstrom": 0.095, "dopants": {"Nd": {"effective_coordination_number": 5.9, "oxygen_bond_angstrom": 2.428, "share_of_its_oxygens_on_Si": 0.23, "share_of_its_oxygens_on_Hf": 0.69}, "Zr": {"effective_coordination_number": 4.82, "oxygen_bond_angstrom": 2.043, "share_of_its_oxygens_on_Si": 0.42, "share_of_its_oxygens_on_Hf": 0.46}}, "Si_O_Si_bridges": 42, "oxygens_on_one_Si": 12, "O_O_bonds": 0}, "structure_from_the_learned_potentials": {"cell_angstrom": [10.5, 10.5, 29.0], "elements": "O O O O O O O O O Si O O Si Si O Si Si Si O O O O O O O Si O O O O O Si O O O O O O O O O O Si Si Si O Si O O O Si O O O Si Si O O Si Si Si O Si O Si Si O O Si O Si Si O Hf O O O O O O O Hf Hf O O O Hf Hf O Hf O O O Hf Hf O Hf O O O Hf O O O O O O Hf O O O O Hf O O Hf O Hf Hf O O O O Hf O Hf O O O O O Hf O Hf Hf O Hf Hf O Hf O Hf O O O O O O Zr O O O Zr O Zr O O O Zr Zr O Nd O O O Nd Zr", "tags": "10010001001010111010110111011000110111100011001000000010111011111011000022212112122111212112221111111212121121222111112212211211122222122122212211111111111111111111111", "positions_angstrom": [[2.788, 2.022, 10.206], [7.977, 2.748, 6.753], [0.426, 9.484, 7.336], [1.806, 0.353, 12.414], [2.584, 2.646, 5.626], [4.185, 0.449, 6.087], [9.515, 9.741, 5.149], [1.695, 5.89, 9.816], [2.039, 4.202, 7.652], [7.746, 1.691, 7.949], [9.795, 10.281, 11.969], [6.371, 1.012, 7.492], [2.247, 0.78, 9.328], [0.568, 9.525, 5.709], [6.141, 3.984, 13.221], [5.282, 4.97, 9.607], [1.573, 5.591, 11.383], [9.56, 9.828, 8.123], [5.307, 0.366, 10.121], [1.297, 8.131, 5.212], [8.602, 6.09, 9.994], [3.047, 9.911, 9.484], [8.597, 4.931, 5.512], [9.12, 7.825, 11.771], [7.484, 1.896, 9.546], [1.453, 6.628, 14.032], [0.085, 3.268, 6.124], [8.015, 5.555, 12.502], [5.818, 5.682, 11.002], [8.351, 9.051, 7.368], [9.152, 0.88, 7.953], [5.559, 10.349, 6.745], [3.931, 2.382, 12.603], [10.462, 5.362, 11.779], [2.138, 6.81, 7.387], [0.749, 0.684, 9.982], [9.722, 9.099, 9.554], [6.849, 1.517, 11.974], [2.002, 6.728, 12.477], [9.245, 4.48, 8.096], [2.243, 1.184, 7.778], [7.773, 6.522, 7.463], [9.072, 6.241, 11.508], [6.004, 6.436, 15.18], [9.147, 3.828, 6.587], [1.614, 5.299, 5.329], [3.47, 3.052, 11.188], [8.038, 7.598, 5.126], [1.598, 0.23, 5.376], [6.657, 4.666, 8.722], [1.607, 3.85, 6.134], [4.051, 5.562, 8.646], [10.165, 6.702, 6.492], [6.602, 9.758, 5.605], [6.791, 0.789, 10.546], [1.216, 6.734, 6.052], [0.048, 2.263, 12.114], [5.741, 6.406, 13.583], [4.635, 9.451, 9.528], [2.69, 1.112, 6.209], [6.385, 5.39, 12.484], [2.459, 7.042, 15.242], [9.026, 9.246, 10.994], [4.865, 8.153, 10.373], [0.488, 0.793, 11.582], [8.066, 5.465, 8.643], [4.681, 3.626, 10.3], [7.578, 9.865, 10.698], [8.619, 6.443, 6.09], [5.19, 9.317, 7.977], [2.451, 5.576, 8.4], [8.099, 9.102, 5.756], [5.529, 3.995, 22.057], [4.06, 7.496, 23.444], [2.764, 2.249, 23.819], [4.092, 5.799, 19.66], [5.206, 9.245, 23.87], [6.768, 5.797, 20.226], [1.6, 5.689, 20.175], [8.059, 3.997, 21.867], [5.011, 10.31, 16.674], [6.646, 5.745, 22.347], [1.395, 2.248, 22.344], [2.068, 2.243, 20.071], [7.298, 2.635, 16.812], [10.499, 7.294, 14.235], [1.396, 9.247, 22.342], [0.214, 5.712, 18.432], [10.457, 2.245, 23.871], [2.898, 0.38, 19.738], [5.102, 5.49, 16.197], [2.765, 9.25, 23.816], [2.763, 5.751, 23.818], [4.059, 0.495, 23.447], [8.052, 4.2, 19.718], [4.394, 3.549, 18.15], [2.888, 4.05, 19.57], [4.056, 7.8, 17.896], [1.818, 4.458, 17.916], [1.647, 2.385, 14.641], [5.472, 9.392, 18.54], [2.81, 7.497, 21.859], [1.535, 9.208, 20.242], [5.204, 5.745, 23.869], [7.368, 2.299, 20.091], [8.014, 5.748, 23.823], [4.637, 0.918, 18.94], [5.475, 1.899, 17.278], [0.279, 3.998, 22.057], [6.816, 9.336, 20.195], [0.28, 7.498, 22.056], [10.458, 9.247, 23.87], [9.31, 7.497, 23.449], [6.616, 7.642, 18.312], [10.02, 5.694, 16.492], [5.482, 5.978, 18.231], [4.862, 0.137, 13.668], [0.218, 9.247, 18.577], [4.058, 3.995, 23.447], [8.06, 0.497, 21.865], [9.312, 9.174, 20.064], [8.016, 2.249, 23.824], [8.061, 7.496, 21.865], [8.426, 4.344, 16.486], [4.506, 2.319, 15.526], [6.647, 2.247, 22.349], [4.1, 9.154, 20.026], [7.062, 0.262, 18.015], [1.481, 7.442, 18.225], [2.809, 0.497, 21.861], [5.531, 0.497, 22.057], [9.312, 0.496, 23.448], [0.281, 0.497, 22.053], [1.395, 5.749, 22.343], [2.899, 7.501, 19.726], [5.206, 2.246, 23.874], [6.647, 9.247, 22.347], [8.164, 0.418, 19.698], [5.533, 7.496, 22.056], [9.309, 3.996, 23.451], [8.015, 9.249, 23.822], [8.123, 7.522, 19.75], [2.807, 3.997, 21.863], [10.457, 5.747, 23.872], [7.109, 4.854, 18.009], [2.364, 4.196, 11.679], [7.056, 0.997, 14.817], [1.378, 5.0, 14.279], [2.518, 8.642, 16.531], [2.615, 9.918, 15.122], [9.737, 0.549, 18.389], [7.586, 6.097, 15.552], [9.374, 7.638, 15.851], [9.397, 7.596, 18.079], [5.874, 2.062, 13.523], [9.472, 3.91, 18.253], [9.346, 5.827, 19.951], [5.527, 7.906, 15.565], [2.925, 0.888, 13.89], [6.019, 9.742, 15.045], [9.33, 3.175, 15.032], [8.918, 0.848, 16.137], [8.046, 9.124, 15.486], [2.117, 10.147, 18.016], [0.288, 9.032, 16.457], [3.055, 4.183, 15.884], [0.264, 3.425, 13.671]]}, "structure_after_r2SCAN": {"cell_angstrom": [10.5, 10.5, 29.0], "elements": "O O O O O O O O O Si O O Si Si O Si Si Si O O O O O O O Si O O O O O Si O O O O O O O O O O Si Si Si O Si O O O Si O O O Si Si O O Si Si Si O Si O Si Si O O Si O Si Si O Hf O O O O O O O Hf Hf O O O Hf Hf O Hf O O O Hf Hf O Hf O O O Hf O O O O O O Hf O O O O Hf O O Hf O Hf Hf O O O O Hf O Hf O O O O O Hf O Hf Hf O Hf Hf O Hf O Hf O O O O O O Zr O O O Zr O Zr O O O Zr Zr O Nd O O O Nd Zr", "tags": "10010001001010111010110111011000110111100011001000000010111011111011000022212112122111212112221111111212121121222111112212211211122222122122212211111111111111111111111", "positions_angstrom": [[2.728, 2.097, 10.168], [7.977, 2.748, 6.753], [0.426, 9.484, 7.336], [1.817, 0.528, 12.374], [2.584, 2.646, 5.626], [4.185, 0.449, 6.087], [9.515, 9.741, 5.149], [1.668, 5.918, 9.79], [2.039, 4.202, 7.652], [7.746, 1.691, 7.949], [9.874, 10.255, 11.989], [6.371, 1.012, 7.492], [2.258, 0.792, 9.324], [0.568, 9.525, 5.709], [5.978, 4.228, 13.285], [5.287, 5.001, 9.578], [1.567, 5.663, 11.354], [9.56, 9.828, 8.123], [5.343, 0.45, 10.105], [1.297, 8.131, 5.212], [8.632, 6.113, 9.972], [3.091, 9.964, 9.54], [8.597, 4.931, 5.512], [9.036, 7.848, 11.786], [7.517, 1.945, 9.542], [1.463, 6.743, 13.964], [0.085, 3.268, 6.124], [8.0, 5.53, 12.459], [5.811, 5.743, 10.947], [8.351, 9.051, 7.368], [9.152, 0.88, 7.953], [5.559, 10.349, 6.745], [3.914, 2.502, 12.542], [10.461, 5.426, 11.788], [2.138, 6.81, 7.387], [0.742, 0.693, 9.95], [9.673, 9.112, 9.568], [6.879, 1.694, 11.981], [2.024, 6.809, 12.418], [9.245, 4.48, 8.096], [2.243, 1.184, 7.778], [7.773, 6.522, 7.463], [9.048, 6.271, 11.49], [6.008, 6.634, 15.036], [9.147, 3.828, 6.587], [1.614, 5.299, 5.329], [3.431, 3.126, 11.12], [8.038, 7.598, 5.126], [1.598, 0.23, 5.376], [6.657, 4.666, 8.722], [1.607, 3.85, 6.134], [4.051, 5.562, 8.646], [10.165, 6.702, 6.492], [6.602, 9.758, 5.605], [6.802, 0.884, 10.569], [1.216, 6.734, 6.052], [-0.048, 2.308, 12.05], [5.816, 6.708, 13.434], [4.688, 9.47, 9.568], [2.69, 1.112, 6.209], [6.356, 5.544, 12.431], [2.482, 7.125, 15.177], [9.018, 9.283, 11.019], [4.965, 8.236, 10.444], [0.474, 0.848, 11.54], [8.066, 5.465, 8.643], [4.681, 3.667, 10.287], [7.594, 9.982, 10.831], [8.619, 6.443, 6.09], [5.19, 9.317, 7.977], [2.451, 5.576, 8.4], [8.099, 9.102, 5.756], [5.525, 4.244, 21.86], [4.055, 7.744, 23.248], [2.759, 2.498, 23.622], [4.081, 6.032, 19.506], [5.202, 9.494, 23.673], [6.752, 6.016, 20.047], [1.588, 5.929, 19.986], [8.054, 4.246, 21.67], [4.965, 10.432, 16.49], [6.641, 5.994, 22.151], [1.391, 2.497, 22.148], [2.076, 2.484, 19.877], [7.347, 2.906, 16.832], [10.547, 7.494, 14.132], [1.392, 9.496, 22.145], [0.206, 5.936, 18.265], [10.453, 2.494, 23.674], [2.899, 0.622, 19.519], [5.091, 5.646, 15.992], [2.76, 9.499, 23.62], [2.758, 6.0, 23.621], [4.055, 0.744, 23.25], [8.043, 4.431, 19.51], [4.415, 3.828, 17.965], [2.912, 4.281, 19.355], [4.023, 7.978, 17.744], [1.819, 4.697, 17.724], [1.622, 2.552, 14.539], [5.444, 9.587, 18.343], [2.805, 7.746, 21.663], [1.518, 9.463, 20.049], [5.2, 5.994, 23.673], [7.347, 2.53, 19.926], [8.009, 5.997, 23.627], [4.624, 1.152, 18.687], [5.521, 2.028, 16.998], [0.275, 4.247, 21.861], [6.795, 9.587, 20.004], [0.276, 7.746, 21.86], [10.453, 9.496, 23.673], [9.306, 7.746, 23.253], [6.571, 7.851, 18.162], [9.999, 5.95, 16.337], [5.444, 6.164, 18.039], [4.876, 0.317, 13.525], [0.19, 9.502, 18.387], [4.054, 4.243, 23.251], [8.055, 0.746, 21.668], [9.291, 9.421, 19.882], [8.011, 2.498, 23.628], [8.056, 7.745, 21.669], [8.451, 4.58, 16.324], [4.361, 2.492, 15.372], [6.642, 2.496, 22.153], [4.076, 9.399, 19.833], [7.053, 0.459, 17.806], [1.441, 7.686, 18.066], [2.805, 0.746, 21.664], [5.527, 0.746, 21.861], [9.308, 0.744, 23.252], [0.276, 0.746, 21.857], [1.39, 5.997, 22.147], [2.876, 7.726, 19.547], [5.202, 2.495, 23.678], [6.643, 9.495, 22.15], [8.134, 0.654, 19.512], [5.529, 7.745, 21.86], [9.305, 4.245, 23.254], [8.01, 9.498, 23.626], [8.1, 7.754, 19.549], [2.802, 4.246, 21.666], [10.452, 5.996, 23.675], [7.163, 5.179, 17.82], [2.328, 4.254, 11.664], [6.741, 1.316, 15.034], [1.323, 5.129, 14.236], [2.515, 8.804, 16.382], [2.654, 9.962, 14.908], [9.701, 0.803, 18.2], [7.593, 6.314, 15.392], [9.364, 7.901, 15.67], [9.35, 7.868, 17.886], [5.802, 2.268, 13.448], [9.504, 4.146, 18.104], [9.33, 6.078, 19.771], [5.542, 8.078, 15.529], [2.925, 1.062, 13.843], [6.006, 9.87, 14.844], [9.299, 3.278, 14.931], [8.796, 1.097, 16.055], [8.061, 9.435, 15.21], [2.103, 10.38, 17.817], [0.264, 9.278, 16.283], [3.032, 4.372, 15.753], [0.232, 3.541, 13.542]]}, "notes_on_the_results": {"known_limit": "Where our DFT code holds a lanthanide's 4f shell in the core, it uses pslibrary's PAW files with an added f projector. That projector was set by agreement with VASP, so a repeat in VASP isn't wholly independent. "}, "run_times": ["melt and quench of 2 cells with the learned potential PET-MAD, 64 runs (167 atoms): 2,151 to 5,577 s each on 4 vCPUs (AMD EPYC, Intel Xeon).", "r²SCAN relaxation in our DFT code, 128 runs (167 atoms): 138 to 775 s each on 16 vCPUs (AMD EPYC, Intel Xeon).", "HSE06 single point in our DFT code, 4 runs (167 atoms): 468 to 963 s each on 16 vCPUs (AMD EPYC, Intel Xeon)."]}